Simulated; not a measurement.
{"formula": "Y3CoNi", "space_group": "C2/m", "property": "altermagnetism and spin splitting", "method": {"name": "r²SCAN", "program": "dft", "known_error": "Its classing of a given order agreed with a second analysis for all 137 antiferromagnets in our tests, so it is as sure as the calculated order and structure."}, "notes": ["The remaining notes are on the crystal's structure and ground state.", "r²SCAN puts the magnetic metals Cr, Fe and Co too low in energy beside many of their compounds, so one that has been made can seem unstable, most of all where that element is among its competing phases.", "r²SCAN can give a metal moments that are too large, or that the real one lacks, and can choose the wrong order."], "structure": {"cell": {"a": 13.293, "b": 3.707, "c": 9.646, "beta": 105.93}, "sites": [["Y", "4i", 0.099, 0, 0.1768], ["Y", "4i", 0.3561, 0, 0.1348], ["Y", "4i", 0.3682, 0, 0.5053], ["Co", "4i", 0.2399, 0, 0.7226], ["Ni", "4i", 0.0384, 0, 0.638]], "relaxed_in": "r²SCAN", "starting_structure": "a guess, made by putting other elements into another crystal's structure, and relaxing or resizing it with learned potentials"}, "values": {"is_altermagnet": false, "largest_spin_moment_within_a_sphere_μB": 1.32}, "ground_state": {"method": "r²SCAN", "program": "dft", "energy_above_hull_meV_per_atom": 42, "magnetic_order": "antiferromagnetic"}, "notes_on_the_results": {"notes": ["In the calculated order, spins are parallel out to 3.71 Å, and opposed in all of the Co–Co pairs at 4.75 Å and in none at 5.60 Å. The real crystal's pattern can be another.", "It isn't an altermagnet, since a translation takes one spin's atoms to the other's, which makes the two spins' bands the same at every k-point. None of the orders that were searched is one."]}}